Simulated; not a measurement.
{"formula": "Be2Sn2AsP3", "space_group": "C2", "property": "relaxed structure and formation energy", "method": {"name": "r²SCAN", "program": "dft", "known_error": "On compounds other than oxides and halides in our tests, it missed measured formation enthalpies by 0.06 eV per atom and volumes by 1.6% on average. Its competing phases and elements may have used any of our builds. Put on one zero, their energies agreed within 0.13 meV per atom in nine of ten, but about one magnetic run in fifty ended in another state."}, "notes": ["A learned potential took the relaxation's first steps, and DFT finished it. No distortion of lower symmetry was looked for, except any that an order of spins or orbitals brings, so the crystal may be unstable against one.", "The values with spin–orbit coupling rest on a further run, with no atom moved. All the others leave it out.", "The hull is built from a list of measured and predicted phases of these elements, in the same method. Most of those were relaxed by a learned potential and then loosely by DFT, which in a few left the potential's cell as it was.", "A label such as P1 counts that element's sites, in the structure's order.", "Our list of phases has no other structure of this formula, so none was compared."], "structure": {"cell": {"a": 12.241, "b": 5.459, "c": 5.459, "beta": 116.31}, "sites": [["Be", "4c", 0.1285, 0, 0.3872], ["Sn", "4c", 0.1259, 0.5118, 0.872], ["As", "2a", 0, 0.2001, 0], ["P", "2b", 0, 0.8081, 0.5], ["P", "4c", 0.2499, 0.2562, 0.7005]], "relaxed_in": "r²SCAN", "before_relaxation": {"source": "a calculated one from the Open Quantum Materials Database", "space_group": "C2", "cell": {"a": 12.296, "b": 5.482, "c": 5.479, "beta": 116.23}, "sites": [["Be", "4c", 0.1286, 0, 0.3878], ["Sn", "4c", 0.1261, 0.5132, 0.8713], ["As", "2a", 0, 0.1976, 0], ["P", "2b", 0, 0.8128, 0.5], ["P", "4c", 0.2499, 0.2564, 0.6969]]}}, "values": {"formation_energy_eV_per_atom": -0.282, "energy_above_hull_meV_per_atom": 6, "cohesive_energy_eV_per_atom": 3.68, "band_gap_eV": 1.07, "gap_is_direct": false, "least_direct_gap_eV": 1.25, "density_g_per_cm3": 4.3, "volume_Å3_per_atom": 20.44, "magnetic_order": "none", "formation_energy_with_spin_orbit_eV_per_atom": -0.281, "band_gap_with_spin_orbit_eV": 1.04, "least_direct_gap_with_spin_orbit_eV": 1.22, "dimensions_of_bonding": 3, "is_polar": true, "nearest_neighbours_Å": {"Be–P": 2.19, "Be–As": 2.28, "Sn–P": 2.52}, "neighbours": {"Be": "3 P (1 at 2.19 and 2 at 2.20 Å) and 1 As at 2.28 Å [BeP₃As tetrahedron, angles 102 to 114°]", "Sn": "3 P (1 at 2.52 and 2 at 2.53 Å) and 1 As at 2.59 Å [SnP₃As tetrahedron, angles 105 to 115°]", "As": "2 Be at 2.28 Å (123° apart) and 2 Sn at 2.59 Å", "P1": "2 Be at 2.19 Å (123° apart) and 2 Sn at 2.52 Å", "P2": "2 Be at 2.20 Å (120° apart) and 2 Sn at 2.53 Å"}, "shortest_distances_of_other_pairs_Å": {"Be–Sn": 3.77, "Be–Be": 3.82, "Sn–Sn": 3.86}, "lowest_mixture_of_other_formulas": [{"formula": "BeP2", "space_group": "C2/c", "share_of_atoms": 0.562, "formation_energy_eV_per_atom": -0.401, "structure_is_from": "the Materials Project"}, {"formula": "BeSnAs2", "space_group": "I-42d", "share_of_atoms": 0.25, "formation_energy_eV_per_atom": -0.252, "structure_is_from": "the Materials Project"}, {"formula": "Sn", "share_of_atoms": 0.188}], "energy_above_that_mixture_meV_per_atom": 6}, "notes_on_the_results": {"notes": ["Through its 1 As and 3 P, Be shares corners with 4 Be (Be–P/As–Be 120 to 123°) and 8 Sn. Through its 1 As and 3 P, Sn shares corners with 8 Be and 4 Sn (Sn–P/As–Sn 98 to 100°).", "The formation energy is relative to hcp Be, grey Sn, black As (not its usual form) and black P (measured enthalpies usually start from red P or else from white P, which lies higher).", "No moments survive from a start with parallel spins.", "The band gap is indirect, from Γ to a point near k = (0.63, 0, 0.01). The least direct gap lies at a point near k = (0.12, 0, −0.01). Here k is in the reciprocal axes of the conventional cell.", "At its size, the gap in r²SCAN is typically 20 to 40% too narrow, by our tests, and can be under half the real one."]}, "run_times": {"relaxation_and_ground_state": ["The learned potential PET-MAD, first guess at the structure, which DFT may not use (8 atoms): 14 s on 4 vCPUs (AMD EPYC).", "r²SCAN single point, 3 runs (8 atoms): from 4 s (36 k-points) to 19 s (245 k-points) on 4 vCPUs (AMD EPYC), summing to 33 s.", "r²SCAN relaxation (8 atoms, 60 k-points, 5 steps): 9 s on 4 vCPUs (AMD EPYC).", "r²SCAN single point with band energies, 5 runs (8 atoms, 60 k-points): from 9 s (bands at 11 k-points) to 20 s (bands at 116 k-points) on 4 vCPUs (AMD EPYC), summing to 62 s.", "r²SCAN+SOC single point with band energies (8 atoms, 36 k-points, bands at 13 k-points): 9 s on 4 vCPUs (AMD EPYC).", "Together these used 8.5 vCPU-minutes."]}}